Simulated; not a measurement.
{"film": "amorphous In–Ga–Zn oxide (In:Ga:Zn = 1:3:2)", "defect": "one added H", "method": "Plane-wave PAW DFT in VASP 6.6.1, with the potentials In_d, Ga_d_GW, Zn, O and H, at 450 eV, in a periodic amorphous cell of about 72 metal atoms, made self-consistent at the one k-point (¼, ¼, ¼). Each run begins with a rough one in PBEsol, which in a charged cell gives a BRMIX warning, as it starts from neutral atoms. Every run is a single point at a structure that r²SCAN relaxed in our DFT code, in a cell that a learned potential had quenched. A defect's structure is a minimum from a search about one site. It needn't be the lowest there, nor its charge the stable one. The cell has one defect for about 100 O, and a uniform background cancels any charge. Its O are matched to the perfect film's by the least movement, which also names any vacant site, and a distance from the defect is from the nearest of that site and its H. r²SCAN and LAK are meta-GGAs, and HSE06 is a screened hybrid. A shift is a core electron's binding energy, as XPS sees it, less its element's mean in the perfect cell. An initial-state shift has no hole, and is that of the depth of r²SCAN's 1s level, for the metals too. A shift with the hole comes from the cost in total energy of taking an electron from one atom's O 1s, In 3d, Ga 2p or Zn 2p shell and out of the cell, while the valence electrons relax, without spin, and the atoms and the other core electrons are held. That cost less the 1s level's depth is set against its mean over eight O, or two atoms of that metal, drawn at random from the perfect cell, and the difference is added to the initial-state shift. A defect's cell is aligned with the perfect one on the levels of the half of the atoms that lie furthest from the defect. The atoms described are any hydroxyl's O, the nearest metal to any H on metal and, where electrons are trapped, the nearby metal or pair of metals whose spheres gain most s electrons in r²SCAN. Beside an H, those must also match the metals that hold the electrons in our DFT code. If that leaves no O or no metal, the most changed one is added, which is that within 4 Å whose 1s level the defect moves most, up or down. In, Ga and Zn count as bonded to O within 2.65, 2.35 and 2.5 Å, and to H within 2.45, 2.2 and 2.25, and H to O within 1.3.", "film's_making": "The film is modelled by 8 cubic, periodic and stoichiometric cells of 168 atoms, with no surface and no hydrogen of their own. A learned potential cooled each from a melt, at 10 K/ps from 1,900 to 700 K, at no pressure. r²SCAN relaxed the cells to zero pressure, though a cube keeps a shear stress of about 1 GPa, and aged them: it put a vacancy (neutral, and +2) or a proton at each O, or a hydride beside each metal atom, relaxed, undid that and relaxed again, and kept any form that was over 0.04 eV lower with no O–O or metal–metal bond. A wider search can still find lower ones. A sputtered or ALD film isn't made so, and its structure may differ.", "known_errors": "An initial-state shift can have the wrong sign beside a defect: in our first 450 or so defects, r²SCAN's hole added 0.4 to 1.0 eV at a hydroxyl, and took 0.3 to 1.0 eV from a metal with trapped electrons, 0.2 ± 0.1 from a hydride's metal and 0.1 ± 0.2 from an O beside a vacancy. Beside a charged defect that was alone, with no free carriers, the shifts would be roughly 0.2 eV higher for each positive charge and lower for each negative one, which can be 100% of them, and that isn't added. The few drawn atoms leave the zero of the shifts with a hole unsure by about 0.04 eV, or 8% of a shift of 0.5 eV. In five defects' cells, a cutoff of 600 eV or four k-points moved r²SCAN's shifts by at most 0.01 eV, or 2% of their mean size. Between gases, such shifts were within about 5% of those of PySCF with all electrons, though each metal had only two or three gases. No larger cell was tried, and no second code has repeated a film.", "lab_check": "Against hydroxyls' measured O 1s shifts in eight crystalline hydroxides and oxyhydroxides, r²SCAN's were 14% (0.16 eV) off on average, mostly too small, which passes our bar of 25%. LAK's and HSE06's were 12% off. In amorphous InGaZnO₄, ZnGa₂O₄ and ZnAl₂O₄, seven separations of O 1s from a metal's line, less the same in that metal's own oxide, were 92% (0.23 eV) off in r²SCAN, which misses that bar, though the sources themselves scatter by 0.1 to 0.3 eV. The shifts of metal–metal bonds in GaSe and InSe had the right sign and were 33% too small, but are too few for a test. No shift at a vacancy or a hydride was checked.", "series": "XPS shifts: added H atoms in amorphous In–Ga–Zn oxide (In:Ga:Zn = 1:3:2)", "cell": {"name": "cell 6, site 100", "atoms_with_no_defect": "In12 Ga36 Zn24 O96", "side_Å": 12.77, "film's_density_g/cm³": 5.48}, "charge": "−1", "hydrogen_is": "a hydroxyl", "atoms_within_4_Å_of_the_defect_or_described_below,_by_their_numbers_in_this_cell,_xyz_in_Å": "H 168: 0.00 0.00 0.00; O 103: -0.94 0.22 -0.13; O 135: 1.68 0.93 0.41; O 147: 1.07 -1.87 0.27; Zn 70: -0.97 1.46 -1.89; Zn 62: -2.13 -1.06 -1.20; Ga 22: 2.43 -0.69 0.87; In 7: -2.17 0.30 1.81; Ga 37: 1.89 1.74 -1.25; O 89: 0.79 1.09 -2.58; Ga 15: -0.10 -2.61 1.46; O 107: -1.78 -1.81 1.78; O 157: -0.76 -2.24 -2.01; Ga 41: 1.00 -2.53 -1.52; Zn 65: 1.30 2.29 1.87; O 100: -0.48 3.02 1.62; O 131: -2.54 0.46 -2.34; O 97: 2.42 -0.72 2.67; O 165: -0.88 -0.15 3.61; O 86: -1.58 3.19 -1.20; O 128: 2.43 -1.79 -2.32; In 3: -3.20 2.20 -0.13; Ga 38: 1.02 -0.18 3.82; O 80: 1.55 3.55 -0.98", "about_this_form": ["Its H is bonded as at charge +1, and metals nearby trap the two further electrons. Except in Ga-rich films with no In, such forms nearly always lie over their site's form at +1 in HSE06, even with the Fermi level at the conduction edge."], "atoms": [{"line": "O 1s of atom 103", "is": "a hydroxyl's O", "neighbours_(and_how_many_O_each_metal_has)": "Zn at 2.05 Å (4 O), Zn at 2.15 Å (4 O), In at 2.30 Å (5 O); H at 0.970 Å", "from_the_defect_Å": 0.97, "in_the_perfect_film": "Zn at 2.00 Å (4 O), In at 2.02 Å (5 O), In at 2.04 Å (5 O)", "moved_from_there_Å": 1.61, "initial-state_shift_in_r²SCAN_eV": 0.16, "of_which_the_change_from_the_perfect_film_eV": 0.38, "shift_with_the_hole_eV": {"r²SCAN": 0.45, "LAK": 0.55, "HSE06": 0.41}}, {"line": "In 3d of atom 3", "is": "a metal with a share of the trapped electrons", "neighbours": "O at 2.13, 2.17 and 2.17 Å; nearest metal In at 2.90 Å", "from_the_defect_Å": 3.88, "in_the_perfect_film": "O at 2.02, 2.06, 2.08, 2.14 and 2.59 Å; nearest metal Zn at 3.06 Å", "moved_from_there_Å": 0.34, "s_electrons_gained_in_r²SCAN": 0.14, "initial-state_shift_in_r²SCAN_eV": 0.39, "of_which_the_change_from_the_perfect_film_eV": 0.35, "shift_with_the_hole_eV": {"r²SCAN": -0.24, "LAK": -0.22, "HSE06": -0.28}}, {"line": "In 3d of atom 7", "is": "a metal with a share of the trapped electrons", "neighbours": "O at 2.15, 2.26, 2.30, 2.37 and 2.62 Å; nearest metal In at 2.90 Å", "from_the_defect_Å": 2.84, "in_the_perfect_film": "O at 2.04, 2.12, 2.13, 2.15 and 2.17 Å; nearest metal Ga at 2.90 Å", "moved_from_there_Å": 0.58, "s_electrons_gained_in_r²SCAN": 0.09, "initial-state_shift_in_r²SCAN_eV": 0.72, "of_which_the_change_from_the_perfect_film_eV": 0.81, "shift_with_the_hole_eV": {"r²SCAN": 0.1, "LAK": 0.13, "HSE06": 0.06}}], "other_atoms_within_4_Å": {"columns": "the atom (and its neighbours), its distance from the defect in Å, its initial-state shift in r²SCAN, and the change in that from the perfect film, in eV", "rows": ["O 135 (Ga2Zn) 1.96 0.21 0.14", "O 147 (Ga3) 2.17 0.79 0.16", "Zn 70 (4 O) 2.58 0.07 -0.10", "Zn 62 (4 O) 2.66 -0.24 -0.06", "Ga 22 (4 O) 2.67 0.24 0.15", "Ga 37 (4 O) 2.86 0.13 0.02", "O 89 (Ga2Zn) 2.91 0.29 0.05", "Ga 15 (4 O) 2.99 0.31 0.11", "O 107 (InGaZn2) 3.10 -0.06 -0.02", "O 157 (Ga2Zn) 3.10 0.02 -0.06", "Ga 41 (4 O) 3.12 0.09 0.12", "Zn 65 (4 O) 3.23 -0.25 0.14", "O 100 (InZn2) 3.46 -0.49 0.15", "O 131 (InZn2, was In2Zn2) 3.48 -0.64 -0.23", "O 97 (Ga2Zn) 3.67 0.02 0.06", "O 165 (InGaZn2) 3.72 0.16 0.03", "O 86 (In2Zn2) 3.76 -0.13 0.06", "O 128 (Ga2Zn) 3.81 -0.45 0.08", "Ga 38 (4 O) 3.95 -0.04 0.04", "O 80 (In2Ga2) 4.00 0.56 -0.01"]}, "initial-state_shifts_in_r²SCAN_of_the_cell's_95_O_other_than_a_hydroxyl's": {"mean_change_from_the_perfect_film_of_the_12_within_4_Å_eV": 0.03, "greatest_eV": {"here": 0.83, "at_the_same_sites_in_the_perfect_film": 0.85}, "number_over_+0.8_eV": {"here": 1, "at_the_same_sites_in_the_perfect_film": 1}}, "rough_addition_to_the_shifts_beside_the_defect_if_it_were_alone,_with_no_background_or_free_carriers,_as_a_point_charge_in_the_film's_calculated_static_permittivity_eV": -0.24, "mean_seconds_for_one_hole_on_16_vCPUs,_with_the_last_two_starting_from_r²SCAN's_orbitals": {"the start in PBEsol": 260, "r²SCAN": 450, "LAK": 497, "HSE06": 2754}, "run_times": ["r²SCAN ground state, with core levels and field gradients, in VASP, 2 runs (168 to 169 atoms): 791 to 1,169 s each on 16 vCPUs (AMD EPYC).", "single points with a core hole in r²SCAN, then LAK, then HSE06, in VASP, 3 runs (169 atoms): 3,862 to 4,045 s each on 16 vCPUs (AMD EPYC).", "LAK ground state, with core levels and field gradients, in VASP (169 atoms): 854 s on 16 vCPUs (AMD EPYC).", "HSE06 ground state, with core levels and field gradients, in VASP (169 atoms): 2,695 s on 16 vCPUs (Intel Xeon)."]}